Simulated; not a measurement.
{"formula": "RbAgMnCl4", "space_group": "P2_1/m", "property": "band gap", "method": {"name": "HSE06, without phonons or spin–orbit coupling", "program": "dft"}, "notes": ["Excitations within a partly filled d shell can absorb light far below this gap.", "Coordinates of k are in the reciprocal axes of the conventional cell.", "The remaining notes are on the crystal's structure and ground state.", "r²SCAN+U+rVV10 can choose the wrong magnetic order, or give one to a crystal that really has none."], "structure": {"cell": {"a": 6.255, "b": 6.993, "c": 8.875, "beta": 105.9}, "sites": [["Rb", "2e", 0.2614, 0.25, 0.442], ["Ag", "2e", 0.3279, 0.25, 0.9744], ["Mn", "2e", 0.729, 0.25, 0.829], ["Cl", "2e", 0.8486, 0.25, 0.6009], ["Cl", "2e", 0.9837, 0.25, 0.077], ["Cl", "4f", 0.4565, -0.0007, 0.7852]], "relaxed_in": "r²SCAN+U+rVV10 (U = 1.7 eV on Mn)", "starting_structure": "a calculated one from the Alexandria database"}, "values": {"band_gap_eV": 4.42, "gap_type": "direct", "valence_top_at": "Γ", "conduction_bottom_at": "Γ", "least_direct_gap_eV": 4.42, "sizes_of_the_largest_moments_within_atomic_spheres_μB": {"Mn": 4.31}}, "ground_state": {"method": "r²SCAN+U+rVV10", "program": "dft", "energy_above_hull_meV_per_atom": 73, "band_gap_eV": 3.47, "magnetic_order": "antiferromagnetic"}, "notes_on_the_results": {"notes": ["The valence bands are as high at the zone-boundary point k = (0, 0, 0.5), to within 0.01 eV."], "on_the_method": {"known_error": "We have no test on such salts of divalent manganese, and in our tests on ten ionic halides without moments, to which it gave 4 to 6 eV, HSE06 was 1.1 to 2.6 eV narrower than the measured band gap."}}, "run_times": {"this_property": ["HSE06 single point with band energies (14 atoms, 18 k-points, bands at 7 k-points, spin-polarised): 44 s on 16 vCPUs (Intel Xeon)."]}}